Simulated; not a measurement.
{"formula": "NaInMo2O8", "space_group": "P-1", "property": "elastic stiffness", "method": {"name": "r²SCAN, from the stresses under strains of about 1% with the atoms relaxed, at 0 K", "program": "dft", "known_error": "In our tests of r²SCAN on semiconductors and insulators without moments, the bulk modulus was typically 6% from the measured one (167 crystals), and the shear modulus 4%, mostly too high (57)."}, "notes": ["The constants are the independent ones, in Voigt's notation, with x along a and y in the plane of a and b.", "The first three moduli are a polycrystal's, as Hill's means of Reuss's and Voigt's bounds, and they give the sound speeds and the Debye temperature. The hydrostatic bulk modulus is a single crystal's, in the limit of zero pressure. The minimum conductivity is Cahill's estimate of what vibrations alone would carry in the same solid fully disordered, at high temperature, and isn't the crystal's.", "An elastically stable crystal can still have unstable vibrations.", "The remaining notes are on the crystal's structure and ground state.", "In a wide-gap oxide of Ti, V, Nb, Ta, Mo or W, the gap in r²SCAN is typically 0 to 15% below the measured edge of absorption, by our tests."], "caution": "Some of these results are doubtful; see the notes after them.", "structure": {"cell": {"a": 7.142, "b": 7.149, "c": 15, "alpha": 91.97, "beta": 92.95, "gamma": 99.13}, "sites": [["Na", "2i", 0.0225, 0.1698, 0.3618], ["Na", "2i", 0.4549, 0.813, 0.8683], ["In", "2i", 0.1733, 0.8083, 0.114], ["In", "2i", 0.3128, 0.2173, 0.5849], ["Mo", "2i", 0.0233, 0.2628, 0.1174], ["Mo", "2i", 0.1612, 0.7282, 0.3616], ["Mo", "2i", 0.3413, 0.2747, 0.8451], ["Mo", "2i", 0.4566, 0.7459, 0.6124], ["O", "2i", 0.0097, 0.1662, 0.5778], ["O", "2i", 0.0972, 0.7957, 0.788], ["O", "2i", 0.0862, 0.4896, 0.3461], ["O", "2i", 0.1229, 0.1796, 0.8899], ["O", "2i", 0.1297, 0.5053, 0.1245], ["O", "2i", 0.1551, 0.777, 0.9721], ["O", "2i", 0.1837, 0.8372, 0.2572], ["O", "2i", 0.203, 0.1165, 0.105], ["O", "2i", 0.298, 0.9172, 0.6027], ["O", "2i", 0.318, 0.2653, 0.7269], ["O", "2i", 0.3238, 0.1892, 0.4419], ["O", "2i", 0.3361, 0.518, 0.5759], ["O", "2i", 0.3867, 0.7652, 0.4214], ["O", "2i", 0.4016, 0.5045, 0.8845], ["O", "2i", 0.4766, 0.8573, 0.1171], ["O", "2i", 0.4749, 0.2607, 0.277]], "relaxed_in": "r²SCAN", "starting_structure": "a calculated one from the Materials Project"}, "values": {"bulk_modulus_GPa": 36.4, "shear_modulus_GPa": 15.1, "young_modulus_GPa": 39.8, "poisson_ratio": 0.32, "elastically_stable": true, "elastic_constants_GPa": {"C11": 123, "C12": 24.3, "C13": 28.4, "C22": 115, "C23": 13.9, "C33": 33.3, "C44": 9.9, "C55": 9.7, "C66": 13.4, "C14": -2.4, "C15": -4.3, "C16": -1.6, "C24": -4.9, "C25": -5.4, "C26": -7.4, "C34": -0.9, "C35": 5.9, "C36": -1.1, "C45": -3.6, "C46": 0.6, "C56": 0.3}, "density_g_per_cm3": 4.03, "hydrostatic_bulk_modulus_GPa": 27.9, "bulk_modulus_bounds_GPa": [27.9, 45.0], "shear_modulus_bounds_GPa": [9.9, 20.3], "universal_anisotropy_index": 5.9, "bulk_over_shear_modulus": 2.41, "young_moduli_along_x_y_z_GPa": [85.8, 92.8, 19.5], "linear_compressibilities_along_x_y_z_per_TPa": [-0.81, 4.34, 32.3], "longitudinal_sound_speed_km_per_s": 3.75, "transverse_sound_speed_km_per_s": 1.94, "mean_sound_speed_km_per_s": 2.17, "debye_temperature_K": 257, "minimum_lattice_thermal_conductivity_W_per_m_K": 0.68}, "ground_state": {"method": "r²SCAN", "program": "dft", "energy_above_hull_meV_per_atom": 0, "magnetic_order": "none"}, "notes_on_the_results": {"notes": ["The crystal is so anisotropic that its polycrystal's moduli are only a rough guide."]}, "run_times": {"this_property": ["r²SCAN relaxation in a fixed cell for the elastic constants, 13 runs (48 atoms, 32 k-points): from 35 s (6 steps) to 2.2 min (5 steps) on 16 vCPUs, summing to 19 min."]}}